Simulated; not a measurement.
{"series": "CH3C(C)CH* → CH3CCH* + C*, on the clean faces of conductors", "what_changes": "the face", "about": "These values are gathered from the members' own records, and the series may have further members that aren't given here. A pair of members is compared in the methods that have both. The methods disagree on it if two put it in opposite orders, each by more than any stated margin, and it's otherwise too close to tell if one is within that margin. Signs are counted likewise. A percentage is null where the mean size is within the margin. Agreement between methods doesn't show that they're right.", "quantities": [{"quantity": "the reaction's energy, in eV", "methods_and_checks": ["Plane-wave PAW DFT. rev-vdW-DF2 made the structures and vibrations, from starts that learned potentials proposed, and r²SCAN+rVV10, optB88-vdW and RPBE are single points on those structures. optB88-vdW is close kin to rev-vdW-DF2, so their agreement shows little, and RPBE has no dispersion, so it binds large fragments too weakly. A star marks what is adsorbed. Each fragment is alone in its cell on a clean face, where a film that grows is crowded and rough. Energies are electronic, with no zero-point energy unless they say so. Against 9 binding energies of H, O and small molecules on Ru, Rh and Ir, derived from measurements, the mean absolute error was 0.33 eV (29% of the mean size) in rev-vdW-DF2, 0.49 (43%) in r²SCAN+rVV10, 0.33 (29%) in optB88-vdW and 0.29 (25%) in RPBE. In rev-vdW-DF2, all of them were too strong. RPBE's error is mostly that of NH₃ and two alkanes, which it binds too weakly or not at all. In rev-vdW-DF2, 7 differences between them of over 0.2 eV (0.61 on average) were 25% off, and 100% had the right sign. So rev-vdW-DF2 missed our pass mark (0.2 eV and 25%, with differences under 50% off and 85% right in sign). Trends between faces are barely tested. No measured case had a halogen, a precursor or a large ligand, or was on Mo or a compound."], "members": [{"member": "Al₃Sc(111)", "note": "C* has an atom of C sunk below the slab's outer ones, and lies 0.60 eV in rev-vdW-DF2 under its lowest pose without that. Sites under a face weren't sought, so another face's or fragment's may have been missed.", "rev-vdW-DF2": -0.05, "r²SCAN+rVV10": -0.04, "optB88-vdW": -0.14, "RPBE": 0.15}, {"member": "CoAl(110)", "rev-vdW-DF2": -0.69, "r²SCAN+rVV10": -0.96, "optB88-vdW": -0.63, "RPBE": -0.52}, {"member": "NiAl(110)", "rev-vdW-DF2": 0.04, "r²SCAN+rVV10": -0.11, "optB88-vdW": 0.05, "RPBE": 0.11}, {"member": "RuAl(110)", "rev-vdW-DF2": -0.61, "r²SCAN+rVV10": -0.73, "optB88-vdW": -0.58, "RPBE": -0.51}], "agreement": {"margin": 0.05, "all methods but RPBE": {"on_each_member's_sign": {"agree": 2, "disagree": 0, "too_close_to_tell": 2}, "on_each_pair's_order": {"agree": 4, "disagree": 1, "too_close_to_tell": 1}}, "all methods": {"on_each_member's_sign": {"agree": 2, "disagree": 2}, "on_each_pair's_order": {"agree": 4, "disagree": 1, "too_close_to_tell": 1}}, "r²SCAN+rVV10 against rev-vdW-DF2": {"on_each_member's_sign": {"agree": 2, "disagree": 0, "too_close_to_tell": 2}, "on_each_pair's_order": {"agree": 5, "disagree": 1}, "mean_difference": -0.133, "mean_absolute_difference_as_percent_of_the_mean_size": 39.6, "mean_absolute_difference_in_changes_between_members_as_percent_of_their_mean_size": 31.6}, "optB88-vdW against rev-vdW-DF2": {"on_each_member's_sign": {"agree": 2, "disagree": 0, "too_close_to_tell": 2}, "on_each_pair's_order": {"agree": 5, "disagree": 0, "too_close_to_tell": 1}, "mean_difference": 0.0025, "mean_absolute_difference_as_percent_of_the_mean_size": 13.7, "mean_absolute_difference_in_changes_between_members_as_percent_of_their_mean_size": 17.1}, "RPBE against rev-vdW-DF2": {"on_each_member's_sign": {"agree": 2, "disagree": 0, "too_close_to_tell": 2}, "on_each_pair's_order": {"agree": 4, "disagree": 0, "too_close_to_tell": 2}, "mean_difference": 0.135, "mean_absolute_difference_as_percent_of_the_mean_size": 38.8, "mean_absolute_difference_in_changes_between_members_as_percent_of_their_mean_size": 16.7}}}, {"quantity": "the barrier, as the rise from the reactants to the highest of them, the top and the products, in eV", "methods_and_checks": ["Plane-wave PAW DFT. rev-vdW-DF2 made the structures and vibrations, from starts that learned potentials proposed, and r²SCAN+rVV10, optB88-vdW and RPBE are single points on those structures. optB88-vdW is close kin to rev-vdW-DF2, so their agreement shows little, and RPBE has no dispersion, so it binds large fragments too weakly. A star marks what is adsorbed. Each fragment is alone in its cell on a clean face, where a film that grows is crowded and rough. Energies are electronic, with no zero-point energy unless they say so. Against 15 barriers of small molecules on Ru, Rh, Ir and NiAl, derived from measurements (three are those of functionals that match molecular beams, one of them RPBE), the mean absolute error was 0.41 eV (46% of the mean size) in rev-vdW-DF2, 0.50 (55%) in r²SCAN+rVV10, 0.35 (39%) in optB88-vdW and 0.16 (18%) in RPBE. On average rev-vdW-DF2 put the 7 from the gas 0.56 eV (77%) too low, the 5 splittings on the surface 0.29 eV (31%) too low and the 3 recombinations 0.28 eV (22%) too high. In rev-vdW-DF2, 29 differences between them of over 0.2 eV (0.87 on average) were 58% off, and 86% had the right sign. So rev-vdW-DF2 missed our pass mark (0.2 eV and 25%, with differences under 50% off and 85% right in sign). RPBE met it. Trends between faces are barely tested. No measured case had a halogen, a precursor or a large ligand, or was on Mo or a silicide."], "members": [{"member": "Al₃Sc(111)", "note": "C* has an atom of C sunk below the slab's outer ones, and lies 0.60 eV in rev-vdW-DF2 under its lowest pose without that. Sites under a face weren't sought, so another face's or fragment's may have been missed.", "rev-vdW-DF2": 1.4, "r²SCAN+rVV10": 1.42, "optB88-vdW": 1.34, "RPBE": 1.67}, {"member": "CoAl(110)", "rev-vdW-DF2": 0.67, "r²SCAN+rVV10": 0.56, "optB88-vdW": 0.73, "RPBE": 0.8}, {"member": "NiAl(110)", "rev-vdW-DF2": 1.0, "r²SCAN+rVV10": 0.91, "optB88-vdW": 1.06, "RPBE": 1.07}, {"member": "RuAl(110)", "rev-vdW-DF2": 0.88, "r²SCAN+rVV10": 0.88, "optB88-vdW": 0.9, "RPBE": 0.94}], "agreement": {"margin": 0.05, "all methods but RPBE": {"on_each_member's_sign": {"agree": 4, "disagree": 0}, "on_each_pair's_order": {"agree": 5, "disagree": 0, "too_close_to_tell": 1}}, "all methods": {"on_each_member's_sign": {"agree": 4, "disagree": 0}, "on_each_pair's_order": {"agree": 5, "disagree": 0, "too_close_to_tell": 1}}, "r²SCAN+rVV10 against rev-vdW-DF2": {"on_each_member's_sign": {"agree": 4, "disagree": 0}, "on_each_pair's_order": {"agree": 5, "disagree": 0, "too_close_to_tell": 1}, "mean_difference": -0.045, "mean_absolute_difference_as_percent_of_the_mean_size": 5.6, "mean_absolute_difference_in_changes_between_members_as_percent_of_their_mean_size": 20.8}, "optB88-vdW against rev-vdW-DF2": {"on_each_member's_sign": {"agree": 4, "disagree": 0}, "on_each_pair's_order": {"agree": 6, "disagree": 0}, "mean_difference": 0.02, "mean_absolute_difference_as_percent_of_the_mean_size": 5.1, "mean_absolute_difference_in_changes_between_members_as_percent_of_their_mean_size": 17.3}, "RPBE against rev-vdW-DF2": {"on_each_member's_sign": {"agree": 4, "disagree": 0}, "on_each_pair's_order": {"agree": 6, "disagree": 0}, "mean_difference": 0.133, "mean_absolute_difference_as_percent_of_the_mean_size": 13.4, "mean_absolute_difference_in_changes_between_members_as_percent_of_their_mean_size": 29.9}}}]}